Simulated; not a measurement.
{"step": "CH3C* → CH3* + C*", "face": "RhAl(110)", "about": "Part of a network of reactions for the thermal atomic layer deposition of RhAl on itself. The slab was cut from the crystal at rev-vdW-DF2's lattice (a = 2.990 Å), and is 6.4 Å thick, with its lowest 50% of atoms held and Al and Rh outermost. In rev-vdW-DF2 it had the lowest surface energy of 8 endings of 5 low-index faces that aren't polar, each in its smallest cell, at chemical potentials midway between those of the film's equilibria with its two neighbouring solids. In rev-vdW-DF2's tests of this slab with Cl, CO and an adatom, a finer k-mesh than the energies' moved an energy of adsorption by up to 0.04 eV (2.3%), a wider cell (where the site was the same) by 0.009 eV (0.5%), and more held layers by 0.06 eV (3.7%), where the percentages are of those energies' mean size.", "method": "Plane-wave PAW DFT in our DFT code. rev-vdW-DF2 made the structures and vibrations, from starts that learned potentials proposed, and r²SCAN+rVV10, optB88-vdW and RPBE are single points on those structures. optB88-vdW is close kin to rev-vdW-DF2, so their agreement shows little, and RPBE has no dispersion, so it binds large fragments too weakly. A star marks what is adsorbed. Each fragment is alone in its cell on a clean face, where a film that grows is crowded and rough. Energies are electronic, with no zero-point energy unless they say so. The slab is Al32Rh32, with its lowest 32 atoms held, in a cell of 1.01 nm² by 22.5 Å, with a dipole correction. Its k-mesh is 2×2 shifted for structures and 3×3 for energies, which are extrapolated from a Gaussian smearing of 0.2 eV. Each energy had a search for lower electronic states. rev-vdW-DF2's also tested for a magnet, and the other methods have spin only where it found one. Wavenumbers are with the slab held still, so by the reduced mass the stretch of a bond to one of its atoms is too low, by up to about half where that atom is much the lighter. Reactants and products are each at their lowest found, and apart, from runs that aren't among those timed here. Atoms count as bonded within 1.22 times the sum of their covalent radii plus 0.1 Å, and hollows of different stacking aren't told apart.", "search": "The learned potential PET-MAD began 18 scans and 40 guesses with the bonds half made, and refined the lowest, which it also tried at 24 other places. Another learned potential climbed from 32 copies of the lowest tops. DFT tried 4 of the lowest paths, and a lower one may exist. Moves between sites and conformers are taken to be faster than the step. One calculator jumped between all these structures, which is the likely cause of any warning on its trajectory's energy.", "known_errors": ["Against 15 barriers of small molecules on Ru, Rh, Ir and NiAl, derived from measurements (three are those of functionals that match molecular beams, one of them RPBE), the mean absolute error was 0.41 eV (46% of the mean size) in rev-vdW-DF2, 0.50 (55%) in r²SCAN+rVV10, 0.35 (39%) in optB88-vdW and 0.16 (18%) in RPBE. On average rev-vdW-DF2 put the 7 from the gas 0.56 eV (77%) too low, the 5 splittings on the surface 0.29 eV (31%) too low and the 3 recombinations 0.28 eV (22%) too high. In rev-vdW-DF2, 29 differences between them of over 0.2 eV (0.87 on average) were 58% off, and 86% had the right sign. So rev-vdW-DF2 missed our pass mark (0.2 eV and 25%, with differences under 50% off and 85% right in sign). RPBE met it. Trends between faces are barely tested. No measured case had a halogen, a precursor or a large ligand, or was on Mo or a silicide.", "A random 162 steps were searched again on PET-MAD alone, about three times as hard and from another seed. In rev-vdW-DF2 its top was over 0.1 eV lower (about 14% of a typical barrier) in 24, and that much higher in 11. Only 10 of the lower ones were converged saddles that lead to the products, and those were at most 0.5 eV lower.", "As a test of the program alone, VASP made r²SCAN+rVV10 single points on the same structures for 1099 steps of smaller fragments without spin. Its barriers differed from our DFT code's by a mean 0.004 eV (0.6% of their mean size), and by at most 0.03."], "outcome": "The top is a saddle that was converged on DFT's forces, with a negative curvature along its mode. DFT relaxations from its two sides gave the structures before and after it. Those could stop at 0.05 eV/Å, so either may be a shelf and no true minimum.", "top_above_the_reactants_eV": {"rev-vdW-DF2": 1.98, "r²SCAN+rVV10": 2.0, "optB88-vdW": 1.92, "RPBE": 2.25, "range": "0.33 eV, 16% of their mean size (0.08 eV without RPBE)"}, "reaction_energy_eV": {"rev-vdW-DF2": 1.19, "r²SCAN+rVV10": 1.08, "optB88-vdW": 1.15, "RPBE": 1.54, "range": "0.46 eV, 37% of their mean size (0.11 eV without RPBE)", "signs": "agree"}, "rates": {"about": "By transition-state theory, at kT/h over the highest in free energy of the top and the two sides, with no tunnelling, diffusion or count of equivalent paths. Where two fragments meet, a constant is per site, and is to be multiplied by both coverages. The adsorbate's atoms vibrate harmonically on a rigid slab, with imaginary modes and those under 50 cm⁻¹ raised to that, which understates the entropy of what is loosely bound.", "°C": [200, 300, 400], "forward": {"rev-vdW-DF2_zero_point_change_to_the_top_eV": -0.06, "rev-vdW-DF2_prefactor_over_the_top_at_300_°C_per_s": "1.6e+12", "log10_rate_constant_per_s": {"rev-vdW-DF2": [-8.3, -4.7, -2.2], "r²SCAN+rVV10": [-8.5, -4.8, -2.3], "optB88-vdW": [-7.6, -4.1, -1.7], "RPBE": [-11.2, -7.1, -4.2], "range": [3.6, 3.0, 2.5], "range_without_RPBE": [0.9, 0.7, 0.6]}}, "backward": {"rev-vdW-DF2_zero_point_change_to_the_top_eV": 0.02, "rev-vdW-DF2_prefactor_over_the_top_at_300_°C_per_s": "1.2e+13", "log10_rate_constant_per_s": {"rev-vdW-DF2": [4.4, 5.9, 7.0], "r²SCAN+rVV10": [3.1, 4.9, 6.1], "optB88-vdW": [4.6, 6.1, 7.2], "RPBE": [5.2, 6.6, 7.6], "range": [2.1, 1.7, 1.5], "range_without_RPBE": [1.5, 1.2, 1.1]}}}, "in_rev-vdW-DF2": {"apart": {"CH3C*": "C to 2 Rh", "CH3*": "C to 1 Al and 2 Rh", "C*": "C to 2 Al and 2 Rh"}, "along_the_path": {"before": {"eV_against_the_top_on_the_structures_mesh": -1.74, "parting_C1–C2_Å": 1.52, "bonded": "C to 2 Al and 2 Rh"}, "top": {"eV_against_the_top_on_the_structures_mesh": 0.0, "parting_C1–C2_Å": 2.13, "bonded": "C to 2 Al and 2 Rh; C to 1 Rh"}, "after": {"eV_against_the_top_on_the_structures_mesh": -0.57, "parting_C1–C2_Å": 3.27, "bonded": "C to 2 Al and 3 Rh; C to 1 Rh"}}, "at_the_top": {"bonds_to_the_slab_Å": {"C1–Al(s)": [1.94, 1.94], "C1–Rh(s)": [2.06, 2.22], "C2–Rh(s)": [2.28]}, "own_bonds_Å": {"C2–H3": 1.09, "C2–H4": 1.1, "C2–H5": 1.09}, "bader_charge_e": -1.5, "bader_charges_e": {"C1": -1.48, "C2": -0.16, "H3": 0.04, "H4": 0.06, "H5": 0.04}, "work_function_eV": {"clean": 5.05, "with_it": 4.71}, "d_band_centre_of_the_bonded_atoms_when_clean_eV": -1.61, "largest_move_of_a_slab_atom_Å": 0.36, "wavenumbers_cm-1": "365i 91 164 208 331 470 669 681 732 1093 1366 1391 2959 3041 3091", "structure_Å": "C1 0.00 0.00 0.57; C2 1.18 -0.83 2.13; H3 1.09 -1.89 2.40; H4 0.37 -0.27 2.61; H5 2.14 -0.38 2.40; Al(s) 0.98 1.57 0.00; Al(s) -1.16 -1.45 0.00; Rh(s) 1.59 -1.13 -0.09; Rh(s) -1.72 1.21 -0.15"}}, "run_times": ["a search for a fragment's poses with the learned potential PET-MAD (69 atoms): 88 s on 16 vCPUs (AMD EPYC).", "a search for a step's saddles with the learned potential PET-MAD (69 atoms): 632 s on 16 vCPUs (AMD EPYC).", "rev-vdW-DF2 search for a saddle and its ends in our DFT code, with the learned potential PET-MAD choosing the steps, 2 runs (69 atoms): 265 to 596 s each on 16 vCPUs (AMD EPYC, Intel Xeon).", "rev-vdW-DF2 relaxation of a slab in our DFT code (64 atoms): 21 s on 16 vCPUs (AMD EPYC).", "rev-vdW-DF2 single point on a slab in our DFT code, with a search for lower electronic states, 3 runs (64 to 69 atoms): 12 to 410 s each on 16 vCPUs (AMD EPYC, Intel Xeon).", "r²SCAN+rVV10 single point on a slab in our DFT code, with a search for lower electronic states, 2 runs (64 to 69 atoms): 55 to 131 s each on 16 vCPUs (AMD EPYC, Intel Xeon).", "optB88-vdW single point on a slab in our DFT code, with a search for lower electronic states, 2 runs (64 to 69 atoms): 19 to 91 s each on 16 vCPUs (AMD EPYC, Intel Xeon).", "RPBE single point on a slab in our DFT code, with a search for lower electronic states, 2 runs (64 to 69 atoms): 16 to 22 s each on 16 vCPUs (AMD EPYC).", "searches for saddles and their ends with a learned potential, and not DFT (69 atoms): 39 s on one shared H100.", "rev-vdW-DF2 force constants of an adsorbate by finite differences in our DFT code (69 atoms): 297 s on 16 vCPUs (AMD EPYC)."]}